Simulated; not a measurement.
{"formula": "Ag6ZnGa8", "space_group": "R-3", "property": "optical response and colour of a metal", "method": {"name": "r²SCAN", "program": "dft", "known_error": "In our tests on 21 metals, its reflectance near 633 nm missed the measured one by 4 percentage points in the median, but by 19 to 28 in copper, TiN and AuAl₂, and in an earlier test by 38 in VN."}, "notes": ["The spectrum is that of independent particles, without local fields or spin–orbit coupling. The free electrons' damping isn't calculated, but taken as 0.1 eV. The transitions between bands are smeared by 0.1 eV, and their lifetimes, which would smooth peaks and dips, are left out.", "A reflectance is a flat surface's at normal incidence, and the colour is that of its mirror reflection in daylight. They and ε are means over polarisations. The film is free-standing and has that mean ε, and the sunlight is AM1.5G. The sphere is far smaller than the wavelength, and a value for a range is a mean over photon energy.", "r²SCAN puts the filled d bands of Ag too high, so any transitions from them begin too low, in a true metal by some tenths of an eV.", "The lowest plasmon is taken as the first energy at which ε₁ rises through zero with an ε₂ under 2, or under 5 if that zero is sharp. The strongest peak of energy loss can lie far higher. Over 8 eV ε₁ often grazes zero, so the plasmon can be many eV wide, and another zero could have counted. Its energy hasn't been tested against measurement."], "values": {"unscreened_plasma_energy_of_free_electrons_eV": 4.85, "least_unscreened_plasma_energy_over_polarisations_eV": 4.74, "polarisation_of_plasmon_and_onset": "none, as they are those of the mean ε", "lowest_plasmon_eV": 12.84, "interband_onset_eV": null, "reflectance_percent": {"450 nm": 74, "550 nm": 74, "633 nm": 73, "650 nm": 73}, "permittivity_at_633_nm": {"ε1": -19, "ε2": 30}, "interband_ε2": {"0.5 eV": 157, "0.75 eV": 90, "1 eV": 64, "1.25 eV": 49, "1.5 eV": 40, "2 eV": 29, "3 eV": 11, "5 eV": 3.3}, "plasmonic_quality_−ε1/ε2_at_633_nm": 0.64, "colour_CIELAB": {"L*": 89, "a*": 0, "b*": 0, "C*": 0}, "sunlight_absorbed_by_an_opaque_piece_percent": 24, "daylight_through_a_10_nm_film_percent": 14, "width_of_hyperbolic_range_eV": 0.0, "absorption_of_a_small_sphere_in_water_um2_per_um3": {"400 to 700 nm": 9.4, "700 to 1350 nm": 2.7}, "mean_interband_ε2_from_800_to_2500_nm": 74}, "structure": {"cell": {"a": 7.757, "c": 15.738}, "sites": [["Ag", "18f", 0.0165, 0.3055, 0.7049], ["Zn", "3a", 0, 0, 0], ["Ga", "6c", 0, 0, 0.4097], ["Ga", "18f", 0.0015, 0.3193, 0.2034]], "relaxed_in": "r²SCAN", "starting_structure": "a calculated one from the Alexandria database"}, "ground_state": {"method": "r²SCAN", "program": "dft", "energy_above_hull_meV_per_atom": 104, "magnetic_order": "none"}, "notes_on_the_results": {"notes": ["The free electrons' plasma energy is 4.85 eV (4.9 across c and 4.7 along c). With the transitions between bands, the lowest plasmon lies at 12.84 eV, where the mean ε₁ rises through zero and ε₂, with the free electrons' part, is 0.76.", "The mean ε₂ of the transitions between bands is already over 1 at 0.3 eV, the lowest energy that is looked at, so no onset is given. A clear window, in which it stays under 1 just above the plasmon, is looked for only where the plasmon lies under 5 eV.", "At 633 nm, depending on the polarisation, it reflects 75% across c and 70% along c, a contrast of 5 points.", "The absorption of a small sphere of it in water has no strong, clear peak between 0.5 and 5 eV, but rises to 154 μm² per μm³ by 5 eV. The sphere's plasmon needs ε₁ near −3.5 and a small ε₂."]}, "run_times": {"this_property": ["r²SCAN single point with independent-particle optics (15 atoms, 324 k-points, 197 bands, k·p interpolation between the k-points): 35 s on 16 vCPUs (AMD EPYC)."]}}